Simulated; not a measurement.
{"formula": "MgCr2SnSe6", "space_group": "R3", "property": "refractive index and optical absorption", "method": {"name": "r²SCAN by independent particles, moved to HSE06's gap, without excitons, local fields, phonons or spin–orbit coupling", "program": "dft", "known_error": "We have no test on magnets, and in our tests on 54 other crystals with direct gaps over 1.2 eV, it missed the refractive index measured below the gap by 3% on average."}, "notes": ["In a magnet one shift for all transitions is crude, and those within an ion's own shell, which colour many such crystals, are missing.", "Spin–orbit coupling, which is left out, narrows the band gap by an estimated 0.11 eV, and may move the onsets by as much.", "HSE06 can open a false gap in a magnetic chalcogenide, pnictide or intermetallic compound of V, Cr, Fe, Co or Ni that is really a metal, or make a real gap far too wide: in one of our tests three times the measured one.", "The onsets share the error of HSE06's gap. In our tests on 44 magnetic insulators of 3d metals, HSE06 missed the measured gap, mostly an edge of absorption, by 0.7 eV on average, and was usually too wide.", "Coordinates of k are in the reciprocal axes of the conventional cell.", "The remaining notes are on the crystal's structure and ground state.", "With spin–orbit coupling a gap in r²SCAN is usually too narrow, so it needn't be nearer the real one than the gap without.", "r²SCAN can choose the wrong magnetic order, or give one to a crystal that really has none."], "caution": "The crystal's structure or ground state is in some doubt; see the notes after the results.", "structure": {"cell": {"a": 6.59, "c": 17.684}, "sites": [["Mg", "3a", 0, 0, 0], ["Cr", "3a", 0, 0, 0.2018], ["Cr", "3a", 0, 0, 0.7013], ["Sn", "3a", 0, 0, 0.5048], ["Se", "9b", 0.0403, 0.3481, 0.2746], ["Se", "9b", 0.0426, 0.6879, 0.7731]], "relaxed_in": "r²SCAN", "starting_structure": "a calculated one from the Alexandria database"}, "values": {"refractive_index_at_long_wavelengths": 3.4, "electronic_permittivity": 11.5, "refractive_index_at_589_nm": 3.63, "refractive_index_at_589_nm_by_polarisation": {"across c": 3.58, "along c": 3.74}, "birefringence_at_long_wavelengths": 0.063, "birefringence_at_589_nm": 0.163, "abbe_number": null, "onset_of_direct_absorption_at_1_per_μm_eV": 1.31, "onset_above_band_gap_eV": 0.37, "onset_of_direct_absorption_at_10_per_μm_eV": 1.51, "direct_absorption_at_589_nm_per_μm": 18, "efficiency_of_an_ideal_solar_cell_0.5_μm_thick_by_direct_absorption_percent": 20.8}, "ground_state": {"method": "r²SCAN", "program": "dft", "energy_above_hull_meV_per_atom": 82, "magnetic_order": "ferromagnetic"}, "notes_on_the_results": {"notes": ["Every transition is moved up by 0.56 eV, which makes the least direct gap 1.28 eV, as in HSE06. The band gap in HSE06 is 0.94 eV, and without phonons nothing is absorbed between the two.", "The transition across r²SCAN's least direct gap, at a point near k = (0, 0.49, 0.85), is weak: its Kane energy 2|p|²/m is 0.10 eV, as a mean over polarisations (0.15 across c and 0.00 along c). The first transition at that point whose mean Kane energy is 1 eV or more lies 2.05 eV higher.", "Some polarisation reaches 1 per μm at 1.29 eV, and at 1.40 eV all of them do, a spread of 0.10 eV. By axis, it is first reached at 1.29 eV across c and 1.40 eV along c.", "Up to 8 eV, the mean ε₂, smoothed by 0.1 eV, has peaks of 11 at 2.5 eV, 12 at 3.8 eV and 7.8 at 6.2 eV.", "Light of 589 nm lies above the direct gap, so the index there is the real part of a complex one, which we haven't tested and which can change fast with the wavelength. The mean index doesn't rise from 656 nm to 486, where it is 3.66 and 3.62, so it has no Abbe number.", "Sunlight (AM1.5G) offers 51.5 mA/cm² above the band gap of 0.94 eV, of which a film 500 nm thick on a mirror, with no reflection at its front, absorbs 35.3 by direct transitions. With only the radiative loss of a perfect absorber with that gap, a film's efficiency would be 20.8%. With so indirect a gap a real film also absorbs with a phonon's help, as silicon does, and could be far more efficient.", "The remaining notes are on the crystal's structure and ground state.", "Without a U, the gap in r²SCAN of a compound with moments on an open d shell can be several times too narrow."]}, "run_times": {"this_property": ["HSE06 single point with band energies, 2 runs (10 atoms, 50 k-points, bands at 6 k-points, spin-polarised): 77 to 82 s each on 16 vCPUs (AMD EPYC).", "PBEsol+U single point, 6 runs (10 atoms, 16 k-points, spin-polarised): 5 to 11 s each on 4 vCPUs (AMD EPYC), summing to 50 s.", "PBEsol+U search for the lowest filling of the orbitals (10 atoms, 16 k-points, spin-polarised, light settings): 1.7 min on 4 vCPUs (AMD EPYC).", "r²SCAN single point with independent-particle optics (10 atoms, 256 k-points, 129 bands, k·p interpolation between the k-points, spin-polarised): 66 s on 16 vCPUs (Intel Xeon).", "r²SCAN single point with independent-particle optics (10 atoms, 256 k-points, 1 k-point for the optics, 25 empty bands, spin-polarised): 45 s on 16 vCPUs (AMD EPYC).", "Together these used 82 vCPU-minutes."]}}